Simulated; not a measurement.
{"material": "amorphous SiO₂/largely crystalline HfO₂ with an oxide layer of 75% Ca and 25% Sn", "family": "dipole layers between amorphous silica and largely crystalline hafnia", "design": {"dopant": "Sn", "codopant": "Ca", "share": 75}, "added_cations_1e14_per_cm2": {"Ca": 5.44, "Sn": 1.81}, "method": "Learned potentials made this structure. NEP89 quenched the two films, and PET-MAD relaxed them, and then, with every mass set to 25 u, melted the middle of the stack at 5000 K, held it at 3200 K for 4.5 ps, cooled it to 1400 K in 9 ps and then to 100 K, and relaxed it. r²SCAN at 500 eV (PAW, Γ point, dipole correction) then relaxed it for up to 12 steps, towards 0.12 eV/Å. Atoms tagged 0 stayed where the potentials put them, and those tagged 2 moved as one body. The undoped stacks' and crystalline oxides' values were calculated beforehand in the DFT code, with the same PAW files. A threshold shift is the vacuum step of a blank, which is the same stack with a layer of HfO₂, less this stack's.", "check_against_measurements": "This method missed its check: for six elements, differences between mean shifts were 0.32 V off, where 0.25 was allowed and predicting no change gives 0.44. That supports a large change's direction, and not its size. The other quantities are unchecked. No measured shift was compared for Ca. No measured shift was compared for Sn.", "limits": "There is no silicon channel, gate metal or fixed charge, and the layer was put at the interface by hand. The potentials have no explicit long-range electrostatics. PET-MAD's energies favour large dipoles more than r²SCAN's do, so it probably exaggerates differences between layers. The slab's free faces can set its gap. The melt's height is fixed by an assumed volume for each oxide, which the added thickness mostly repeats.", "note": "This is one small glass. Its step scatters from glass to glass by 0.6 to 1.2 V, depending on the layer, so only the mean of many is a prediction. A state's shares are as the DFT code divides it among the atoms, and another division would give other shares.", "zero_of_the_shifts": "The blank only adds HfO₂ to HfO₂, which should shift nothing, yet its vacuum step lies 0.26 ± 0.05 V from that of the stack with no layer, for an unknown cause. So the zero of these shifts is unsure by about that much, and those from the blank were mostly more negative than the measured ones.", "threshold_shift_of_all_cells_V": {"mean": -0.666, "standard_error": 0.08, "cells": 123, "mean_from_the_stack_with_no_layer": -0.394}, "r2SCAN": {"vacuum_step_hafnia_less_silica_eV": -1.464, "slab_gap_eV": 3.759, "highest_filled_state_shares": {"O": 0.94, "Si": 0.04, "Hf": 0.0, "Ca": 0.02, "Sn": 0.0}, "lowest_empty_state_shares": {"O": 0.58, "Si": 0.04, "Hf": 0.09, "Ca": 0.08, "Sn": 0.22}, "threshold_shift_V": -0.159, "largest_force_left_eV_per_angstrom": 0.113, "dopants": {"Ca": {"effective_coordination_number": 4.82, "oxygen_bond_angstrom": 2.357, "share_of_its_oxygens_on_Si": 0.52, "share_of_its_oxygens_on_Hf": 0.52}, "Sn": {"effective_coordination_number": 5.2, "oxygen_bond_angstrom": 2.046, "share_of_its_oxygens_on_Si": 0.18, "share_of_its_oxygens_on_Hf": 0.73}}, "Si_O_Si_bridges": 45, "oxygens_on_one_Si": 7, "O_O_bonds": 0}, "structure_from_the_learned_potentials": {"cell_angstrom": [10.5, 10.5, 28.0], "elements": "O Si O Si O O O Si Si Si Si O O O O O O O Si O O O O O O O O Si Si O O O Si Si Si Si O O O O O Si O Si Si O O Si O O O Si Si Si O O Si O O O O O O O O O O Si Si O O Si O O O O Hf O Hf O Hf O O O O O O O Hf O O O O Hf O Hf Hf Hf Hf Hf O O O O O O O O Hf Hf O O O O O O O O Hf Hf O O Hf O Hf O O Hf O Hf O Hf O O Hf O Hf O Hf Hf O Hf O O Ca Ca Ca O Ca O O Ca Sn Sn O O O O O O Ca O", "tags": "111000110111011110001100110111010010110011110001111000000001000001000001122112111111121221121221221122221211112111222112122222222112112122121122111111111111111111", "positions_angstrom": [[7.872, 6.41, 12.008], [3.49, 2.551, 11.99], [6.692, 2.556, 9.689], [8.991, 2.382, 6.137], [5.299, 9.043, 7.036], [9.316, 6.219, 5.051], [1.986, 1.733, 12.351], [8.623, 0.622, 11.45], [4.609, 7.704, 7.619], [1.632, 4.522, 10.774], [6.527, 2.675, 11.284], [1.723, 0.129, 10.165], [9.418, 9.768, 7.398], [10.178, 0.536, 11.892], [7.123, 5.393, 9.575], [2.964, 4.146, 11.732], [3.986, 5.422, 9.531], [3.86, 3.095, 7.924], [1.38, 1.75, 6.496], [6.755, 5.609, 5.043], [3.744, 2.746, 13.677], [4.51, 7.848, 9.228], [10.026, 8.776, 5.05], [5.055, 3.831, 5.784], [6.458, 4.21, 11.82], [8.607, 0.809, 9.816], [8.08, 2.36, 7.49], [4.142, 6.832, 10.443], [9.238, 6.374, 12.934], [10.333, 7.041, 11.961], [10.437, 7.407, 7.248], [7.831, 1.995, 12.023], [5.292, 5.45, 5.717], [2.692, 6.386, 6.068], [2.735, 1.04, 9.247], [8.342, 5.941, 8.676], [3.318, 7.584, 11.624], [9.67, 5.783, 9.589], [0.071, 2.704, 6.409], [8.96, 0.892, 5.432], [1.868, 3.915, 9.297], [1.29, 0.383, 11.698], [0.374, 4.14, 11.614], [0.149, 6.839, 10.374], [9.948, 10.167, 5.9], [8.339, 5.241, 7.236], [8.464, 3.611, 5.218], [7.554, 1.505, 8.777], [1.906, 9.802, 12.711], [1.608, 6.162, 10.364], [7.718, 9.996, 12.147], [4.161, 2.634, 6.402], [5.199, 0.071, 7.551], [8.218, 5.172, 5.617], [0.951, 0.298, 5.897], [2.693, 2.35, 5.73], [10.4, 7.28, 5.618], [2.547, 5.174, 7.161], [3.906, 0.121, 8.529], [10.443, 8.303, 9.647], [8.208, 7.57, 8.517], [5.4, 6.366, 7.084], [3.919, 6.022, 5.033], [6.625, 0.3, 8.258], [1.715, 1.569, 8.059], [3.419, 2.018, 10.345], [4.995, 1.237, 6.425], [9.597, 8.398, 8.248], [3.162, 4.442, 8.489], [3.12, 7.67, 6.962], [1.366, 6.71, 5.216], [6.775, 5.622, 11.119], [7.596, 1.498, 18.131], [1.706, 9.566, 22.962], [1.706, 6.068, 22.967], [3.477, 6.673, 14.664], [3.801, 4.553, 18.71], [1.704, 2.566, 22.963], [4.157, 7.916, 18.795], [5.642, 7.736, 17.231], [4.066, 0.648, 18.847], [0.058, 5.967, 19.303], [3.327, 8.869, 17.023], [5.228, 6.114, 19.288], [0.756, 5.74, 15.449], [4.111, 4.318, 20.953], [8.887, 7.359, 14.178], [9.36, 4.324, 20.952], [2.856, 7.817, 22.538], [5.328, 9.596, 19.297], [8.704, 6.877, 16.947], [9.364, 7.816, 20.953], [9.813, 4.024, 16.976], [2.853, 0.816, 22.535], [6.631, 0.819, 21.15], [5.276, 9.391, 16.125], [0.27, 9.566, 21.433], [5.521, 6.068, 21.437], [9.45, 7.678, 18.774], [6.706, 5.983, 17.566], [9.357, 0.823, 20.95], [1.386, 4.318, 21.148], [9.397, 9.57, 22.901], [9.395, 2.57, 22.903], [7.995, 6.246, 19.175], [9.398, 6.068, 22.909], [4.894, 2.56, 19.094], [6.367, 2.562, 15.346], [1.488, 9.731, 17.866], [2.052, 7.002, 16.172], [6.635, 4.319, 21.147], [10.416, 0.586, 17.235], [10.265, 2.555, 19.167], [2.974, 6.388, 18.001], [4.107, 0.818, 20.953], [6.958, 6.068, 22.966], [4.148, 9.569, 22.911], [1.615, 8.624, 14.997], [6.22, 2.592, 17.285], [8.102, 0.818, 22.535], [0.098, 9.527, 19.385], [4.148, 6.065, 22.906], [8.107, 7.817, 22.537], [1.39, 7.817, 21.147], [2.853, 4.316, 22.537], [6.954, 2.57, 22.964], [6.638, 7.816, 21.149], [5.517, 2.569, 21.437], [6.956, 9.566, 22.963], [9.103, 0.549, 18.798], [2.776, 9.508, 19.359], [5.518, 9.567, 21.438], [7.114, 5.402, 15.632], [8.392, 9.298, 18.121], [0.268, 2.568, 21.434], [1.198, 2.434, 15.353], [8.105, 4.318, 22.536], [1.382, 0.817, 21.146], [9.205, 4.471, 18.898], [0.27, 6.069, 21.437], [2.182, 3.73, 18.144], [9.199, 5.442, 15.613], [4.112, 7.823, 20.956], [4.144, 2.567, 22.905], [5.155, 4.37, 14.71], [9.119, 8.943, 15.849], [6.4, 1.01, 13.786], [2.423, 1.062, 17.687], [2.558, 0.93, 14.518], [7.364, 4.089, 18.134], [4.41, 9.535, 14.255], [1.167, 3.948, 13.69], [2.927, 8.262, 13.482], [0.862, 2.543, 17.268], [0.517, 8.036, 17.302], [6.981, 9.566, 15.116], [5.004, 4.45, 17.104], [5.22, 1.988, 11.932], [5.102, 0.68, 17.025], [9.423, 4.941, 13.646], [6.915, 8.279, 13.18], [5.531, 6.615, 11.325]]}, "structure_after_r2SCAN": {"cell_angstrom": [10.5, 10.5, 28.0], "elements": "O Si O Si O O O Si Si Si Si O O O O O O O Si O O O O O O O O Si Si O O O Si Si Si Si O O O O O Si O Si Si O O Si O O O Si Si Si O O Si O O O O O O O O O O Si Si O O Si O O O O Hf O Hf O Hf O O O O O O O Hf O O O O Hf O Hf Hf Hf Hf Hf O O O O O O O O Hf Hf O O O O O O O O Hf Hf O O Hf O Hf O O Hf O Hf O Hf O O Hf O Hf O Hf Hf O Hf O O Ca Ca Ca O Ca O O Ca Sn Sn O O O O O O Ca O", "tags": "111000110111011110001100110111010010110011110001111000000001000001000001122112111111121221121221221122221211112111222112122222222112112122121122111111111111111111", "positions_angstrom": [[7.885, 6.322, 11.765], [3.353, 2.416, 11.961], [6.636, 2.508, 9.686], [8.991, 2.382, 6.137], [5.299, 9.043, 7.036], [9.316, 6.219, 5.051], [1.842, 1.588, 12.255], [8.525, 0.509, 11.385], [4.609, 7.704, 7.619], [1.596, 4.453, 10.74], [6.447, 2.589, 11.28], [1.659, 0.014, 10.096], [9.418, 9.768, 7.398], [10.064, 0.388, 11.843], [7.054, 5.345, 9.457], [2.892, 4.03, 11.722], [3.99, 5.391, 9.536], [3.86, 3.095, 7.924], [1.38, 1.75, 6.496], [6.755, 5.609, 5.043], [3.518, 2.514, 13.646], [4.529, 7.83, 9.226], [10.026, 8.776, 5.05], [5.055, 3.831, 5.784], [6.399, 4.141, 11.762], [8.595, 0.796, 9.776], [8.08, 2.36, 7.49], [4.13, 6.8, 10.414], [9.153, 6.154, 12.795], [10.332, 6.909, 11.979], [10.437, 7.407, 7.248], [7.719, 1.85, 12.011], [5.292, 5.45, 5.717], [2.692, 6.386, 6.068], [2.684, 0.962, 9.23], [8.342, 5.941, 8.676], [3.279, 7.534, 11.558], [9.651, 5.742, 9.584], [0.071, 2.704, 6.409], [8.96, 0.892, 5.432], [1.865, 3.889, 9.26], [1.169, 0.235, 11.62], [0.3, 4.032, 11.489], [0.133, 6.786, 10.372], [9.948, 10.167, 5.9], [8.339, 5.241, 7.236], [8.464, 3.611, 5.218], [7.54, 1.509, 8.762], [1.738, 9.637, 12.638], [1.584, 6.098, 10.353], [7.603, 9.846, 12.0], [4.161, 2.634, 6.402], [5.199, 0.071, 7.551], [8.218, 5.172, 5.617], [0.951, 0.298, 5.897], [2.693, 2.35, 5.73], [10.4, 7.28, 5.618], [2.547, 5.174, 7.161], [3.906, 0.121, 8.529], [10.422, 8.26, 9.666], [8.208, 7.57, 8.517], [5.4, 6.366, 7.084], [3.919, 6.022, 5.033], [6.625, 0.3, 8.258], [1.715, 1.569, 8.059], [3.35, 1.929, 10.332], [4.995, 1.237, 6.425], [9.597, 8.398, 8.248], [3.162, 4.442, 8.489], [3.12, 7.67, 6.962], [1.366, 6.71, 5.216], [6.718, 5.518, 11.004], [7.279, 1.064, 17.897], [1.338, 9.086, 22.701], [1.339, 5.588, 22.705], [3.157, 6.35, 14.453], [3.467, 4.088, 18.456], [1.336, 2.086, 22.702], [3.827, 7.452, 18.537], [5.33, 7.275, 16.99], [3.712, 0.196, 18.587], [-0.281, 5.497, 19.05], [3.046, 8.432, 16.79], [4.892, 5.65, 19.035], [0.488, 5.267, 15.26], [3.743, 3.839, 20.692], [8.686, 7.047, 14.061], [8.992, 3.844, 20.69], [2.488, 7.337, 22.277], [4.98, 9.145, 19.019], [8.397, 6.44, 16.729], [8.996, 7.336, 20.692], [9.468, 3.576, 16.73], [2.485, 0.337, 22.274], [6.263, 0.339, 20.888], [5.026, 8.981, 15.942], [-0.098, 9.086, 21.172], [5.153, 5.588, 21.176], [9.132, 7.218, 18.528], [6.395, 5.55, 17.346], [8.989, 0.343, 20.689], [1.018, 3.839, 20.887], [9.029, 9.09, 22.64], [9.027, 2.091, 22.641], [7.668, 5.79, 18.94], [9.03, 5.588, 22.647], [4.547, 2.102, 18.856], [6.13, 2.206, 15.148], [1.164, 9.273, 17.587], [1.742, 6.565, 15.955], [6.267, 3.84, 20.886], [10.059, 0.115, 16.971], [9.939, 2.08, 18.913], [2.647, 5.926, 17.757], [3.739, 0.338, 20.691], [6.59, 5.588, 22.704], [3.78, 9.089, 22.649], [1.262, 8.248, 14.841], [5.893, 2.162, 17.064], [7.734, 0.339, 22.273], [-0.235, 9.066, 19.12], [3.78, 5.586, 22.645], [7.739, 7.337, 22.276], [1.022, 7.338, 20.886], [2.485, 3.836, 22.276], [6.586, 2.09, 22.703], [6.27, 7.337, 20.887], [5.149, 2.089, 21.175], [6.588, 9.087, 22.702], [8.762, 0.082, 18.555], [2.426, 9.055, 19.096], [5.15, 9.087, 21.176], [6.835, 4.992, 15.402], [8.049, 8.841, 17.888], [-0.1, 2.089, 21.172], [0.836, 2.0, 15.122], [7.737, 3.839, 22.275], [1.014, 0.338, 20.885], [8.868, 4.006, 18.649], [-0.098, 5.589, 21.176], [1.867, 3.229, 17.888], [8.892, 5.041, 15.382], [3.745, 7.344, 20.694], [3.776, 2.088, 22.644], [4.925, 4.084, 14.504], [8.874, 8.618, 15.668], [6.234, 0.68, 13.64], [2.097, 0.594, 17.364], [2.435, 0.67, 14.471], [7.025, 3.65, 17.905], [4.127, 9.236, 14.139], [0.954, 3.605, 13.565], [2.645, 8.016, 13.382], [0.502, 2.084, 17.026], [0.208, 7.561, 17.073], [6.719, 9.203, 14.915], [4.675, 4.006, 16.858], [5.121, 1.949, 11.934], [4.776, 0.282, 16.78], [9.191, 4.665, 13.402], [6.781, 8.049, 12.924], [5.507, 6.54, 11.303]]}, "run_times": ["melt and quench of 2 cells with the learned potential PET-MAD, 64 runs (162 atoms): 1,901 to 6,134 s each on 4 vCPUs (AMD EPYC, Intel Xeon).", "r²SCAN relaxation, 128 runs (162 atoms): 123 to 1,045 s each on 16 vCPUs (AMD EPYC, Intel Xeon).", "HSE06 single point, 4 runs (162 atoms): 644 to 1,051 s each on 16 vCPUs (Intel Xeon)."]}